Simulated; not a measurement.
{"formula": "InGa2Sb3", "space_group": "Cc", "property": "point defect", "of": {"defect": "interstitial H"}, "method": {"name": "HSE06 supercell at one k-point, with the atoms held where r²SCAN+rVV10 left them after a search in PBEsol, and corrected for its size", "program": "VASP 6.6.1, with our DFT code for the band gap and the permittivities, and pydefect 0.10.1 for the correction", "known_error": "Hydrogen's levels were 0.09 eV from measured ones on average in eight semiconductors."}, "notes": ["Charges from +1 to −1 were calculated, in a supercell of 48 atoms whose images lie 11.7 Å apart. There, at one mean-value k-point, away from Γ, VASP relaxed eleven defect structures with PBEsol, and then, with r²SCAN+rVV10, the best at each charge that the defect held. A relaxation stops, often at its first step in the second functional, once it is predicted to gain under 4 meV more in the first or 8 meV in the second, and that gain is counted. One that runs out of steps may have up to 50 meV left. The size correction (after Kumagai and Oba) uses a static permittivity of 14.4 to 15.1 by axis, from our DFT code's perturbation theory with r²SCAN. That functional gives this crystal a direct gap of only 0.32 eV, so the permittivity is a rough one, from a coarse k-mesh that avoids the points of high symmetry.", "Only its likeliest places were calculated, so a lower one may have been missed. Only the nearest neighbours are listed, so longer bonds may be left out.", "The remaining notes are on the crystal's structure and ground state.", "The ground state's two gaps alone don't show whether spin–orbit coupling has inverted the bands.", "With spin–orbit coupling a gap in r²SCAN+rVV10 is usually too narrow, unless the bands are inverted, so it needn't be nearer the real one than the gap without."], "caution": "Some of these results are doubtful; see the notes after them.", "values": {"host_band_gap_eV": 0.64, "stable_charges": [1, -1], "further_charges_may_be_stable": true, "transition_levels": [{"charges": "+1/-1", "above_valence_band_eV": 0.58, "below_conduction_band_eV": 0.06}]}, "structure": {"cell": {"a": 7.64, "b": 13.249, "c": 7.629, "beta": 109.3}, "sites": [["In", "4a", 0, 0.0855, 0], ["Ga", "4a", 0.0002, 0.4168, -0.0002], ["Ga", "4a", 0.4995, 0.246, 0.9993], ["Sb", "4a", 0.3652, 0.4079, 0.1119], ["Sb", "4a", 0.3684, 0.2412, 0.6294], ["Sb", "4a", 0.3898, 0.0817, 0.1312]], "relaxed_in": "r²SCAN+rVV10", "starting_structure": "a calculated one from the Alexandria database"}, "ground_state": {"method": "r²SCAN+rVV10", "program": "our DFT code", "energy_above_hull_meV_per_atom": 7, "magnetic_order": "none"}, "notes_on_the_results": {"notes": ["VASP then ran HSE06 on three of the defect's structures and on the perfect cell, with the atoms held. Those are the states that were stable in r²SCAN or might become so, and the hybrid hasn't tested any other charge. The valence-band top is the perfect cell's highest level, moved by r²SCAN's step from its k-point to the true top, and the gap of 0.6 eV is HSE06's by our DFT code. These values leave out spin–orbit coupling, which narrows the ground state's gap by 0.22 eV.", "As the Fermi level rises through the gap, the defect's charge goes from +1 to −1. (+1/−1) lies 0.58 eV above the valence-band top and 0.06 eV below the conduction-band bottom. It takes more than one electron at once, but there the charge 0 lies 0.06 eV higher by a hydrogen-like estimate, so near that a negative U isn't shown.", "Counting from the valence-band top, the study from r²SCAN+rVV10's energies, in the same gap, has (+1/−1) at 0.41 eV.", "At a charge of +1, it has 1 Sb at 1.74 Å and 1 Ga at 1.85 Å. At a charge of −1, it has 1 Ga at 1.57 Å, and one Ga atom has moved 1.1 Å towards it.", "The level (+1/−1) lies so near the conduction-band bottom that the charge −1 may not be stable.", "The remaining notes are on the crystal's structure and ground state.", "In r²SCAN+rVV10, a gap as narrow as this crystal's is often half the real one, or less."]}, "run_times": {"this_property": ["Our DFT code, r²SCAN single point, 2 runs (12 atoms): 6 s (3×3×3 k-mesh) and 38 s (5×5×5 k-mesh) on 4 vCPUs.", "Our DFT code, r²SCAN single point with band energies, 4 runs (12 atoms, 4×4×4 k-mesh): from 13 s (bands at 4 k-points) to 68 s (bands at 94 k-points) on 4 vCPUs, summing to 1.9 min.", "Our DFT code, HSE06 single point with band energies (12 atoms, 36 k-points, bands at 1 k-point): 3.6 min on 16 vCPUs (Intel Xeon).", "Our DFT code, r²SCAN DFPT permittivity and Born charges with their ground state (12 atoms, 3×3×3 k-mesh): 8.5 min on 4 vCPUs (AMD EPYC 9R45).", "Our DFT code, r²SCAN DFPT Γ-point phonons with their ground state (12 atoms, 3×3×3 k-mesh): 3.0 min on one H100 GPU.", "pydefect, finite-size charge corrections, 18 runs: 2 to 3 s each on 4 vCPUs (AMD EPYC), summing to 42 s.", "Its runs, timed or not, include those on the perfect crystal, and the semilocal search for the defect's structures."]}}